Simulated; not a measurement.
{"subject": "Segregation of B as an interstitial to the coincidence interface of tetragonal WSi2(110) with N-terminated TiN(111)", "series": ["Guests as interstitials at the coincidence interface of tetragonal WSi2(110) with N-terminated TiN(111), in which the guest changes", "B as an interstitial at the interfaces of WSi2 (C11b), in which the other material or the faces that meet changes"], "method": "Plane-wave PAW r²SCAN, at a cutoff of 510 eV, with no spin–orbit coupling, zero-point energy or entropy. The periodic cell has 141 sites and one guest for every 0.71 nm² of the interface, 9.0 Å from its images. Its size is fixed, and its second interface, whose atoms are held, is 14.3 Å away across the WSi2. The learned potential PET-MAD proposed forms at the interface from 66 starts. r²SCAN relaxed 6 of those forms, mostly the likeliest to be lowest. The perfect crystal, in a cell of 81 sites, was searched likewise. Throughout, the perfect crystal included, the guest is an added atom. It may prefer another sort of site, which isn't compared here. A guest beside a vacancy wasn't tried, and a large one may lie lower there. Nor was it tried on the sites of the TiN or inside that, where it may lie lower. Relaxations ran to 0.015 eV/Å, looser than the program's default, on 6 k-points with a Gaussian smearing of 0.25 eV. Each energy is a single point on 35 k-points, at a smearing of 0.15 eV, with a search for lower electronic states, extrapolated to no smearing. In those the program solves a few k-points and interpolates to the rest, which isn't its default, and the search's trials take a coarser mesh. The other cells' meshes are about as dense. The other methods are such single points on r²SCAN's lowest structures, scaled to their own volume of WSi2: PBEsol (480 eV, lengths × 0.9988) and RPBE (480 eV, lengths × 1.011). Neighbours are an element's atoms up to 1.25 times as far as its nearest. A segregation energy is a form's energy less that of the guest's lowest form in the perfect crystal, so a negative one means that the interface binds it. The perfect crystal's lowest form was also relaxed in r²SCAN in a cell of 432 sites. That changes its lowest energy by -0.40 eV in r²SCAN, -0.30 eV in PBEsol and -0.27 eV in RPBE, and the segregation energies count from there. Whether the guest would dissolve or precipitate isn't tested.", "known_errors": "In our tests on 6 cases at interfaces, twice the area moved the lowest segregation energy by 0.04 eV on average (8% of the mean size, and at most 0.11 eV), and the change in the work of separation by 0.07 eV on average (8% of the mean size, and at most 0.18 eV). Harder searches on other potentials found a form over 0.05 eV lower, in the bulk or at the interface, in none of 20 random cases, and on the faces in 4 of 20. None of those tests had a compound wire or SiO2. An added guest in a conducting compound has many forms. In MoSi2 and WSi2 a defect's energy can converge slowly with the cell's size. So a weak binding's sign may differ at a lower coverage. ", "lab_check": "Too few measurements could be compared to pass or fail our segregation energies at interfaces. Against the only one, a loosely measured enthalpy at Al's interface with Al₂O₃, r²SCAN bound the guest too weakly, by 57% of the measured size.", "clean_interface": {"method": "r²SCAN", "surface_cells_of_wire_and_partner": [4, 9], "angle_between_their_shortest_lattice_vectors_deg": 0.2, "wire_strain_percent": 0, "partner_principal_strains_percent": [1.2, 0.4], "wire_thickness_A": 14.3, "partner_thickness_A": 9.5, "wire_atoms_in_a_full_layer": 12, "wire_atoms_added_at_the_interface": 6, "wires_outer_layers": [{"atoms": 6, "spacing_from_the_partners_first_layer_A": 1.13}, {"atoms": 12, "spacing_from_the_partners_first_layer_A": 3.4}], "pairs_across_the_interface": {"Si-N": {"shortest_A": 1.7, "within_2.18_A": {"pairs_per_nm2": 12.7, "mean_A": 1.81}}, "Si-Ti": {"shortest_A": 2.63, "within_3.25_A": {"pairs_per_nm2": 14.1, "mean_A": 2.88}}, "W-N": {"shortest_A": 2.03, "within_2.8_A": {"pairs_per_nm2": 8.5, "mean_A": 2.15}}, "W-Ti": {"shortest_A": 2.76, "within_3.86_A": {"pairs_per_nm2": 8.5, "mean_A": 2.94}}}, "work_of_separation_J_m2": 3.21, "parted_face": "The faces keep the interface's own arrangement or number of atoms, so they aren't both perfect.", "work_of_adhesion_against_a_perfect_face_J_m2": 2.51, "work_of_parting_one_layer_within_the_wire_J_m2": 4.5, "found_by": "learned potentials' searches over translations and the number of the wire's formula units, with the lowest forms relaxed in r²SCAN. The orientation and termination were chosen, and the interface was kept sharp."}, "in_the_perfect_crystal": [{"form": "interstitial", "r²SCAN": {"nearest_site_of_the_clean_cell_A": 1.74, "guest_to_neighbours_A": {"Si": [1.99, 1.99, 1.99, 1.99], "W": [2.49, 2.49, 2.49, 2.49]}, "guest_Voronoi_volume_A3": 8.9, "largest_move_of_the_host_A": 0.26, "guest_Bader_charge_e": -2.37}}], "at_the_interface": [{"form": "interstitial, 0.2 Å from the plane", "such_places_per_nm2": 1.41, "r²SCAN": {"nearest_site_of_the_clean_cell_A": 1.66, "guest_to_neighbours_A": {"N": [1.52], "Si": [2.03, 2.13, 2.29]}, "guest_Voronoi_volume_A3": 9.8, "largest_move_of_the_host_A": 0.42, "guest_Bader_charge_e": -0.54, "segregation_energy_eV": -2.51}}, {"form": "near a site of Si, whose atom it has pushed into a hole, 0.2 Å from the plane", "such_places_per_nm2": 1.41, "r²SCAN": {"site_without_the_guest": {"neighbours": "2 N at a mean 1.77 Å", "Voronoi_volume_A3": 13.5}, "guest_off_that_site_A": 1.41, "guest_to_neighbours_A": {"N": [1.41]}, "guest_Voronoi_volume_A3": 12.0, "largest_move_of_the_host_but_for_the_pushed_atom_A": 0.37, "guest_Bader_charge_e": 0.49, "segregation_energy_eV": -2.49}}, {"form": "interstitial, 1.0 Å from the plane", "such_places_per_nm2": 1.41, "r²SCAN": {"nearest_site_of_the_clean_cell_A": 1.55, "guest_to_neighbours_A": {"Si": [1.94, 1.96, 2.01], "W": [2.35, 2.56, 2.6]}, "guest_Voronoi_volume_A3": 11.5, "largest_move_of_the_host_A": 1.25, "guest_Bader_charge_e": -2.0, "segregation_energy_eV": -2.43}}, {"form": "interstitial, 0.2 Å from the plane", "such_places_per_nm2": 1.41, "r²SCAN": {"nearest_site_of_the_clean_cell_A": 1.57, "guest_to_neighbours_A": {"N": [1.52], "Si": [2.02, 2.17, 2.22]}, "guest_Voronoi_volume_A3": 9.5, "largest_move_of_the_host_A": 0.4, "guest_Bader_charge_e": -0.48, "segregation_energy_eV": -2.3}}, {"form": "interstitial, 0.8 Å from the plane", "such_places_per_nm2": 1.41, "r²SCAN": {"nearest_site_of_the_clean_cell_A": 1.75, "guest_to_neighbours_A": {"Si": [1.97, 1.98, 2.02], "W": [2.29, 2.48], "N": [2.63, 2.93, 3.19]}, "guest_Voronoi_volume_A3": 11.8, "largest_move_of_the_host_A": 0.32, "guest_Bader_charge_e": -1.83, "segregation_energy_eV": -2.2}}, {"form": "interstitial, 0.3 Å from the plane", "such_places_per_nm2": 1.41, "r²SCAN": {"nearest_site_of_the_clean_cell_A": 1.7, "guest_to_neighbours_A": {"N": [1.54], "Si": [2.12, 2.12, 2.38, 2.45]}, "guest_Voronoi_volume_A3": 10.5, "largest_move_of_the_host_A": 0.55, "guest_Bader_charge_e": -0.38, "segregation_energy_eV": -2.14}}], "lowest_form": {"segregation_energy_eV": {"r²SCAN": -2.51, "PBEsol": -2.62, "RPBE": -2.48}, "agreement": "The methods agree on the sign. In r²SCAN, PBEsol and RPBE the interface binds the guest. They span 0.14 eV, or 5% of the largest."}, "cohesion": {"method": "The cell is parted between its two materials by 13 Å of vacuum, with a dipole correction, and relaxed. The change in the work of separation is the guest's energy on the faces less that in its lowest form at the interface (Rice and Wang's measure), so a positive one strengthens it and a negative one embrittles it. This is ideal brittle parting, with no plasticity, and it matters only as far as the guest gathers there. r²SCAN relaxed 7 of the potential's forms on the faces. The two materials stay joined at the cell's second interface.", "lab_check": "This sort missed its lab check, of the sign of a guest's effect on adhesion. With the guest in the lowest form that counted on either face, r²SCAN (in some cases r²SCAN+rVV10) had the right sign in 12 of 13 cases where it lowers a measured adhesion, and in 6 of 11 where it raises one (3 of 11 before we found values on oxides' faces unsound, and stopped counting them). With the guest kept on the wire's face those were 9 of 13 and 9 of 11. Most of the measurements are loose, and a bare face can be far more reactive than a real one.", "doubts": ["Some of these results are doubtful; see the notes after them."], "with_the_guest_on_the_face_of_the_wire": {"form": "added, 0.6 Å beneath the outermost plane of the face of WSi2, though open to the vacuum", "r²SCAN": {"guest_to_neighbours_A": {"Si": [1.96, 2.06, 2.08], "W": [2.21, 2.4]}, "largest_move_of_the_host_A": 0.8, "guest_Bader_charge_e": -1.71, "change_in_work_function_eV": 0.02, "segregation_energy_eV": -2.65}, "change_in_work_of_separation_eV_per_guest": {"r²SCAN": -0.14, "PBEsol": 0.06, "RPBE": -0.11}, "at_this_coverage": {"r²SCAN": {"J_m2": -0.03, "percent_of_the_clean_work": -1.0}}, "agreement": "The methods disagree on the sign. In r²SCAN and RPBE it lowers the work of this parting, which isn't the easiest. In PBEsol it raises the work of this parting, which isn't the easiest. They span 0.20 eV, or 143% of the largest."}, "with_the_guest_on_the_face_of_the_other_material": {"form": "added, 0.4 Å beyond the outermost plane of the face of TiN", "r²SCAN": {"guest_to_neighbours_A": {"N": [1.49, 1.5, 1.5]}, "largest_move_of_the_host_A": 0.29, "guest_Bader_charge_e": 2.18, "change_in_work_function_eV": -0.83, "segregation_energy_eV": -4.24}, "change_in_work_of_separation_eV_per_guest": {"r²SCAN": -1.73, "PBEsol": -2.11, "RPBE": -1.59}, "at_this_coverage": {"r²SCAN": {"J_m2": -0.39, "percent_of_the_clean_work": -12.2}}, "agreement": "The methods agree on the sign. In r²SCAN, PBEsol and RPBE it lowers the work of separation of the interface. They span 0.52 eV, or 25% of the largest."}, "notes_on_the_results": {"doubts": ["So its faces are metastable, and the value of a guest that disturbs them is unsure by up to about 0.8 eV."]}}, "structure": {"about": "The lowest form at the interface, relaxed in r²SCAN, in Å, from the guest outwards. The interface is normal to z.", "cell": [[9.029, 0.0, 0.0], [4.46, 7.851, 0.0], [0.211, 0.855, 23.809]], "atoms": "B 0.00 0.00 0.00; N -0.38 -0.47 1.40; Si 0.75 1.88 0.04; Si 1.25 0.06 -1.72; W -2.02 0.80 0.41; Si -0.61 -2.13 0.56; W -0.97 -1.25 -1.77; Si -1.05 1.49 -1.90; N 1.08 2.35 1.64; N 2.74 -0.31 1.51; Ti -0.47 1.55 2.74; Ti 1.16 -1.07 2.81; N 0.88 -2.94 1.29; Si 1.25 -2.58 -1.91; Ti -1.95 -1.11 2.79; N -2.07 2.55 1.51; W 1.15 2.77 -2.10; Si 3.29 -1.66 0.46; Si -3.27 -0.02 -1.77; N -3.36 -0.25 1.60; N -1.83 -2.81 1.61; Ti 2.65 1.47 2.58; Si 3.33 1.50 -1.83; N 1.10 0.65 3.89; Si 0.09 -0.57 -4.07; W 3.47 -1.26 -1.90; Si -1.04 -3.82 -1.88; N -0.37 -1.96 3.94; W 4.36 0.71 0.29; N -1.88 0.66 3.98; Si -3.31 -2.58 -1.84; Si 0.07 2.04 -4.18; Ti -3.39 1.50 2.84; W -2.18 0.73 -4.10; Ti -0.43 -3.77 2.82; W 2.35 0.74 -4.13; Si -2.15 -1.87 -4.11; N 4.20 2.42 1.51; N -0.44 3.29 3.89; Si 2.35 -1.87 -4.14; N 2.63 -1.96 3.94; Ti -0.41 -0.22 5.17; W 0.11 -3.18 -4.14; N -3.36 -1.99 3.96; Ti -3.38 -3.65 2.56; Ti -4.80 -1.04 2.83; N 2.55 3.26 3.90; Ti 1.10 2.40 5.08; N 4.08 0.69 3.97; Si -2.21 3.35 -4.12; Ti 2.60 -0.20 5.15; Si 2.34 3.38 -4.20; N -5.00 -2.73 1.60; Ti 1.12 -2.82 5.18; Ti -1.94 2.42 5.18; Si -4.43 -0.56 -4.12; Ti -1.88 -2.81 5.16; Ti -3.37 -0.21 5.18; Si 5.53 3.26 0.57; Si 4.59 2.05 -4.09; Si 1.23 0.09 -6.41; W 5.68 2.70 -1.81; N 1.11 -1.07 6.38; N -0.41 1.54 6.37; W -1.02 -1.22 -6.39; Si -1.06 1.38 -6.40; N -1.89 -1.08 6.42; W -4.42 -3.15 -4.17; Si -5.50 -3.80 -1.89; Ti 4.08 2.40 5.14; Si 1.23 -2.54 -6.41; N 2.57 1.54 6.37; W 1.20 2.69 -6.42; Si -3.29 0.08 -6.40; Si 3.46 1.38 -6.39; W 3.48 -1.23 -6.41; N -3.43 1.54 6.38; Si -0.99 -3.84 -6.42; N 5.60 3.29 3.98; Si -3.28 -2.54 -6.40; N 1.07 4.14 6.35; Ti -4.91 -2.81 5.15; Ti 1.10 0.68 7.62; Ti -6.35 -3.74 2.74; Ti -0.39 -1.95 7.70; Ti -1.92 0.69 7.74; N -4.92 -1.08 6.37; Ti 2.61 -1.97 7.60; Ti -0.46 3.31 7.59; Ti -3.43 -1.96 7.66; N 4.07 4.15 6.37; Ti 4.09 0.67 7.57; Ti 2.57 3.27 7.60; Si 0.10 -0.58 -8.66; N -0.32 -0.15 8.70; Si 0.10 2.03 -8.70; W -2.16 0.72 -8.66; W 5.72 2.69 -6.39; W 2.35 0.72 -8.68; Si -2.13 -1.88 -8.66; N 1.10 -2.79 8.68; N -1.92 2.40 8.67; N 2.61 -0.18 8.82; N 1.09 2.43 8.82; Si 2.38 -1.88 -8.69; W 0.12 -3.20 -8.66; Si -5.52 -3.84 -6.40; N -1.91 -2.94 8.65; N -3.54 -0.14 8.65; Si -2.20 3.33 -8.67; Si 2.32 3.33 -8.69; Si -4.43 -0.59 -8.68; N -6.40 -3.69 6.41; N 4.07 2.41 8.75; Ti 5.60 3.31 7.61; Si 4.60 2.03 -8.67; W -4.40 -3.20 -8.66; N -4.87 -2.80 8.67; Si 0.21 0.18 10.44; W 2.60 1.57 10.31; Si 2.60 -1.03 10.47; Si 0.34 2.84 10.47; W 0.42 -2.41 10.70; W -1.00 -1.24 -10.88; W -1.94 1.64 10.72; Si -1.03 1.36 -10.93; Si 1.26 0.07 -11.02; Si -1.94 -1.07 10.87; Si -1.88 -3.50 10.38; Si -4.00 0.17 10.38; Si 1.25 -2.55 -10.94; W 1.21 2.66 -10.95; Si -3.30 0.08 -10.94; W 3.49 -1.25 -10.96; Si -3.28 -2.57 -10.87; Si -0.99 -3.89 -10.95; Si 3.45 1.35 -11.08; W -4.22 -2.40 10.68; Si -1.95 4.17 10.83; Si 4.79 2.84 10.42; W 5.71 2.67 -10.88; Si -5.50 -3.86 -10.90"}, "run_times": ["relaxations with the learned potential PET-MAD, which propose the guest's sites, 4 runs (81 to 141 atoms): 158 to 484 s each on 16 vCPUs (AMD EPYC, Intel Xeon).", "r²SCAN relaxation, 27 runs (81 to 142 atoms): 47 to 2,849 s each on 8 vCPUs (AMD EPYC, AMD EPYC 9755, Intel Xeon).", "r²SCAN single point, with a search for lower electronic states, in the DFT code, 4 runs (81 to 82 atoms): 194 to 464 s each on 8 vCPUs (AMD EPYC).", "PBEsol stresses of the perfect crystal, for its lattice, in the DFT code (3 atoms): 22 s on 16 vCPUs (AMD EPYC).", "PBEsol single point, with a search for lower electronic states, in the DFT code, 4 runs (81 to 82 atoms): 87 to 263 s each on 8 vCPUs (AMD EPYC, Intel Xeon).", "RPBE stresses of the perfect crystal, for its lattice, in the DFT code (3 atoms): 25 s on 16 vCPUs (AMD EPYC).", "RPBE single point, with a search for lower electronic states, in the DFT code, 4 runs (81 to 82 atoms): 109 to 252 s each on 8 vCPUs (AMD EPYC).", "r²SCAN single point, with a search for lower electronic states, in the DFT code, 7 runs (141 to 142 atoms): 448 to 874 s each on 16 vCPUs (AMD EPYC, Intel Xeon).", "PBEsol single point, with a search for lower electronic states, in the DFT code (142 atoms): 918 s on 16 vCPUs (AMD EPYC).", "PBEsol single point, with a search for lower electronic states, in the DFT code, 2 runs (141 atoms): 27 to 34 s each on one H200.", "RPBE single point, with a search for lower electronic states, in the DFT code (142 atoms): 293 s on 16 vCPUs (AMD EPYC).", "RPBE single point, with a search for lower electronic states, in the DFT code, 2 runs (141 atoms): 31 to 38 s each on one H200.", "r²SCAN single point, with a search for lower electronic states, in the DFT code (141 atoms): 55 s on one H200.", "r²SCAN single point, with a search for lower electronic states, in the DFT code, 5 runs (142 to 433 atoms): 51 to 80 s each on one H100.", "PBEsol single point, with a search for lower electronic states, in the DFT code, 5 runs (142 to 433 atoms): 20 to 35 s each on one H100.", "RPBE single point, with a search for lower electronic states, in the DFT code, 5 runs (142 to 433 atoms): 22 to 40 s each on one H100.", "r²SCAN relaxation (433 atoms): 16 s on one H100."]}